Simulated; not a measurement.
{"formula": "Rb2HgO2", "space_group": "I4/mmm", "property": "lattice thermal conductivity", "of": {"temperature_K": 300}, "method": {"name": "the phonons' Boltzmann equation with three-phonon, four-phonon and isotope scattering, and wave-like tunnelling between branches, on forces from r²SCAN", "program": "The DFT code, phono3py 4.13 and FourPhonon 1.3, with our own scripts for the force constants", "known_error": "In our test of r²SCAN near 300 K on 7 crystals with such strongly damped phonons, it was typically a factor of 1.4 from the measured value, and mostly too low."}, "notes": ["The conductivity is a mean over directions, for the perfect lattice as it is at 0 K, whether or not that survives to this temperature.", "The force constants were fitted to the forces in 102 randomly displaced supercells, with Born charges found by perturbation theory with r²SCAN.", "The strongest bonds set the cubic forces' share, which says little of a loosely held atom.", "The carriers' medians are weighted by the heat that each mode carries, and that of the free path needn't be the product of the other two. These medians follow whichever modes still carry the heat, so more scattering can raise them.", "Branches are counted from the lowest at each wavevector.", "The phonons' mesh has 2,890 wavevectors, and a listed mode's share of the heat is that of all its equivalent wavevectors together. The modes nearest Γ also stand for the longer waves that the mesh misses, so their shares, and those of the lowest frequencies, depend on the mesh. The four-phonon rates are sampled at random, so the lifetime and share of a mode that is scattered mostly that way can be far off.", "Tunnelling between branches is in the conductivity, and is left out of the shares of the heat and of the medians.", "Wavevectors q are in the reciprocal axes of the conventional cell.", "The values leave out spin–orbit coupling.", "The remaining notes are on the crystal's structure and ground state.", "The gap in r²SCAN is typically 20 to 30% too narrow, by our tests."], "caution": "Some of these results are doubtful; see the notes after them.", "values": {"conductivity_W_per_m_K": 2.2, "conductivity_by_axis_W_per_m_K": {"a": 1.7, "b": 1.7, "c": 3.1}, "isotopically_pure_conductivity_W_per_m_K": 2.2, "conductivity_in_100_nm_grains_W_per_m_K": 1.7, "conductivity_by_axis_within_one_100_nm_grain_W_per_m_K": {"a": 1.3, "b": 1.3, "c": 2.6}, "frequency_below_which_heat_is_carried_in_100_nm_grains_cm-1": {"50%": 43, "90%": 103}, "percent_of_heat_by_the_lowest_three_branches_in_100_nm_grains": 76, "lattice_thermal_diffusivity_mm2_per_s": 1.4, "isochoric_heat_capacity_MJ_per_m3_K": 1.54, "heat_carriers": {"median_free_path_nm": 15, "median_speed_km_per_s": 1.4, "median_lifetime_ps": 11, "percent_of_heat_capacity_that_carries_half_the_heat": 3.6}, "frequency_below_which_heat_is_carried_cm-1": {"50%": 39, "90%": 85}, "percent_of_heat_by_frequency_cm-1": {"0 to 25": 31, "25 to 50": 40, "50 to 75": 18, "75 to 100": 3, "100 to 125": 2, "125 to 150": 0, "150 to 175": 0, "175 to 200": 1, "200 to 225": 1, "over 225": 5}, "percent_of_heat_by_branch": {"1": 34, "2": 21, "3": 26, "4": 5, "5": 3, "6": 1, "7 to 15": 10}, "modes_that_carry_the_most_heat": [{"branch": 3, "at": "q = (1/17, 0, 0)", "equivalent_wavevectors": 4, "frequency_cm-1": 12, "speed_km_per_s": 2.5, "lifetime_ps": 82, "percent_of_heat": 2.2}, {"branch": 3, "at": "q = (1/17, 0, 1/5)", "equivalent_wavevectors": 8, "frequency_cm-1": 21, "speed_km_per_s": 3.6, "lifetime_ps": 23, "percent_of_heat": 2.2}, {"branch": 1, "at": "q = (1/17, 0, 0)", "equivalent_wavevectors": 4, "frequency_cm-1": 6, "speed_km_per_s": 1.2, "lifetime_ps": 310, "percent_of_heat": 2.0}, {"branch": 2, "at": "q = (1/17, 1/17, 0)", "equivalent_wavevectors": 4, "frequency_cm-1": 8, "speed_km_per_s": 1.2, "lifetime_ps": 350, "percent_of_heat": 1.9}, {"branch": 1, "at": "q = (1/17, 1/17, 1/5)", "equivalent_wavevectors": 8, "frequency_cm-1": 10, "speed_km_per_s": 1.3, "lifetime_ps": 130, "percent_of_heat": 1.4}, {"branch": 3, "at": "q = (1/17, 1/17, 1/5)", "equivalent_wavevectors": 8, "frequency_cm-1": 24, "speed_km_per_s": 3.0, "lifetime_ps": 20, "percent_of_heat": 1.1}, {"branch": 2, "at": "q = (1/17, 0, 1/5)", "equivalent_wavevectors": 8, "frequency_cm-1": 11, "speed_km_per_s": 1.8, "lifetime_ps": 49, "percent_of_heat": 1.1}, {"branch": 3, "at": "q = (2/17, 0, 1/5)", "equivalent_wavevectors": 8, "frequency_cm-1": 28, "speed_km_per_s": 2.7, "lifetime_ps": 24, "percent_of_heat": 1.0}], "heat_capacity_weighted_anharmonic_linewidth_percent_of_frequency": 5.9, "cubic_forces_at_classical_thermal_displacements_percent_of_harmonic": 24, "four_phonon_percent_of_heat_carrying_phonons_scattering": 15, "tunnelling_percent_of_conductivity": 6}, "structure": {"cell": {"a": 4.135, "c": 14.246}, "sites": [["Rb", "4e", 0, 0, 0.3328], ["Hg", "2a", 0, 0, 0], ["O", "4e", 0, 0, 0.1381]], "relaxed_in": "r²SCAN", "starting_structure": "a measured one from the Crystallography Open Database"}, "ground_state": {"method": "r²SCAN", "program": "dft", "energy_above_hull_meV_per_atom": 0, "magnetic_order": "none"}, "notes_on_the_results": {"notes": ["The conductivity would be 28% higher without four-phonon scattering, and 1% lower in the relaxation-time approximation.", "Our own correction for the longest sound waves, which phono3py's mesh samples poorly, gives 6% of the conductivity.", "The grains' walls are taken to scatter every phonon. The conductivity in grains includes 0.13 W/(m K) of tunnelling, which was calculated again with the walls' scattering added to the modes' widths. The values by axis within one grain include tunnelling.", "Tunnelling isn't calculated again for the mean values without four-phonon scattering and with one isotope of each element, but is held at 0.13 W/(m K).", "By the fitted force constants, the lowest optical mode at Γ is 59 cm⁻¹, moving the atoms mostly perpendicular to c, with 81% of its kinetic energy on Rb and 19% on O; and the lowest mode of the waves that double the cell, at the zone-boundary point q = (0, 0, 1), is 32 cm⁻¹, moving the atoms mostly perpendicular to c, with 68% of its kinetic energy on Hg and 23% on Rb. Under 40 cm⁻¹ the fit can be off by tens of cm⁻¹, and can hide a weak instability. A mode can be low because its atoms are heavy, so these shares needn't show which atom is held most loosely.", "At 300 K its phonons are strongly damped. Heat then also shifts their frequencies, which is left out, and can change the value by a third or more.", "A separate calculation of its harmonic spectrum, by frozen waves, found no imaginary mode at its own wavevectors."]}, "run_times": {"this_property": ["Drawing of randomly displaced supercells: 1 s on 4 vCPUs (AMD EPYC).", "r²SCAN single point, 106 runs: from 8 s (20 atoms, 6 k-points) to 30 s (30 atoms, 12 k-points) on 4 vCPUs (AMD EPYC), summing to 28 min.", "r²SCAN DFPT permittivity and Born charges with their ground state (5 atoms, 147 k-points, further k-points of its own for the field's response): 15 s on 4 vCPUs (AMD EPYC).", "phono3py and FourPhonon, phonon Boltzmann transport with three-phonon scattering and randomly sampled four-phonon processes, after a fit of force constants to given forces (5 atoms, 2,890 three-phonon q-points): 2.2 min on 16 vCPUs (Intel Xeon).", "Together these used 2.5 vCPU-hours."]}}